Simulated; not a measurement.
{"title": "Electromigration barriers: the Al adatom on Ni2Al3(11-20)", "crystal": {"formula": "Ni2Al3", "structure": "D513", "space group": "P-3m1 (164)", "r²SCAN conventional cell's edges in Å, and its angles": [4.006, 4.006, 4.866, 90.0, 90.0, 120.0]}, "face": "An ideal cut, bare and relaxed, with no search for a reconstruction or segregation. It has Al and Ni outermost.", "method": "Plane-wave PAW DFT, in a periodic slab of 100 atoms, 8.0 Å thick, with its lowest layers held, about 15 Å of vacuum and a dipole correction, at the perfect crystal's lattice at 0 K, with no spin–orbit coupling or zero-point energy. The learned potential PET-MAD proposed the starting structures, and gives none of the values. Structures and vibrations are r²SCAN's, without spin, with 0.25 eV of Gaussian smearing and k-points about 0.23 Å⁻¹ apart. Energies are single points on an interpolated mesh that is twice as fine, extrapolated from 0.15 eV of smearing to none, each with a search for lower electronic and magnetic states at 0.26 Å⁻¹. PBEsol and RPBE take those structures, scaled to their own volumes of the crystal. The smooth cutoff's middle is 480 eV in r²SCAN and 360 eV in the others. The vibrations of form 2 were run separately, in 5 minutes on an H100, and aren't among its listed runs.", "lab_check": "This method missed its lab check. The main method differed from 11 measured barriers of a metal's own adatom, on faces of Al, Cu, Ir, Rh and W, by 22% on average (9 too high), and gave no value for 1 more. Our limit for passing is 20%. Vacancies, formation energies and compounds' faces are unchecked.", "our_tests": "In r²SCAN, on pure metals, larger slabs moved 47 defects' easiest barriers on average by 5% of their mean size (0.29 eV at most, and 8 by over 10%), their formation energies by 10% (0.22 eV, and 22), and 39 activation energies by 4% (0.28 eV, and 7). Denser k-points moved barriers and activation energies by under 1% on average, and δD's prefactor by up to twofold. Compounds' faces weren't tested so. A search can miss a lower form or route. ", "about": "As this defect travels it carries 1 Al atom with it. A migration barrier is the highest saddle of the lowest route found on which the defect advances without end, over the lowest form that has the same atoms, which needn't lie on that route. How much it carries depends on its number too, so the activation energy adds its formation energy, with atoms taken from or given to the bulk. That is an effective energy at 300 °C, with the chemical potentials that the bulk's single defects set at the exact composition. δD is its number per area in equilibrium, with its vibrations' entropy, times its diffusion coefficient and an atom's volume, on a terrace with no steps or thermal expansion. Neither δD nor the activation energy is given where it forms for under 0.15 eV in this slab, since a face with so cheap a defect wouldn't stay as it was cut. Rates are from classical harmonic transition-state theory, with the forms in equilibrium with each other, and are poor for barriers under about 0.15 eV. All methods use r²SCAN's vibrations of all the free atoms, in which any mode under 0.9 THz counts as that, but for a saddle's unstable one. Diffusion is that of a walk on the listed hops. A hop with no prefactor of its own takes that of r²SCAN's limiting one, and a form with no vibrations of its own takes the entropy of r²SCAN's lowest. The walk's count of parallel paths can be threefold off. The temperatures stand for a working chip, an accelerated test and the hottest step in making its wiring, at zero pressure. The current's force isn't calculated here. Lengths are in Å, volumes in Å³, charges in e and moments in μB. Directions have three indices. Bader charges are rough, and are left out where the program found their basins unstable. In r²SCAN the Al adatom on (11-20) rests at 0 K as Al on Ni's site and Ni adatom, which is 0.04 eV lower, and its barrier counts from there.", "search": {"about": "The potential tried the extra atom's hops, alone and in exchange with a neighbour. The defect could have at most two further misplaced atoms or empty sites, within about 5 Å, and no deeper than 1.6 Å. That width left out its displaced neighbours. It sought no saddle over 7 eV. r²SCAN screened the likely hops by single points, and refined the lowest routes by climbing-image elastic bands.", "on the potential": {"forms": 5, "elastic bands": 21}, "in r²SCAN": {"single points": 7, "relaxations": 3, "elastic bands": 2}}, "supercell": [[9.7328, -6.9386, 0.0], [9.7328, 6.9386, 0.0], [0.0, 0.0, 23.0]], "top layers of the clean face, in r²SCAN": {"Al": {"mean Bader charge": 1.4}, "Ni": {"mean Bader charge": -2.39}}, "forms, with energies over each method's lowest": [{"form": 1, "energy, eV": {"r²SCAN": 0.0, "PBEsol": 0.0, "RPBE": 0.01}, "in r²SCAN": {"parts": [{"part": "Al on Ni's site", "site's depth under the top": 0.1, "neighbours": {"Al": "1 at 2.57, 1 at 2.60, 1 at 2.64, 1 at 2.74, 1 at 2.78, 1 at 2.91", "Ni": "1 at 2.61, 1 at 2.72, 1 at 2.93"}}, {"part": "Ni adatom", "height over the top": -0.16, "straight beneath": "no atom", "neighbours": {"Al": "1 at 2.35, 2 at 2.46, 2 at 2.53, 1 at 2.56, 1 at 2.72", "Ni": "1 at 2.74, 1 at 2.80, 1 at 2.99"}}], "the parts' distances from each other, from an antisite's lattice site": [2.74], "structure": {"elements, in order": "Al24Ni16Al37Ni24", "positions": [[12.8878, -4.6257, 6.5], [11.4443, -2.3129, 6.5], [0.0, 0.0, 6.5], [12.8878, -1.1564, 8.503], [1.7115, 1.1564, 8.503], [9.7328, -3.4693, 8.503], [8.0214, 2.3129, 6.5], [6.5779, 4.6257, 6.5], [4.8664, 0.0, 6.5], [17.7542, -1.1564, 8.503], [6.5779, 1.1564, 8.503], [4.8664, 3.4693, 8.503], [12.8878, 2.3129, 6.5], [11.4443, 4.6257, 6.5], [9.7328, 0.0, 6.5], [3.155, -1.1564, 8.503], [11.4443, 1.1564, 8.503], [9.7328, 3.4693, 8.503], [8.0214, -4.6257, 6.5], [6.5779, -2.3129, 6.5], [14.5993, 0.0, 6.5], [8.0214, -1.1564, 8.503], [16.3107, 1.1564, 8.503], [4.8664, -3.4693, 8.503], [10.4439, -4.6257, 6.5], [13.8881, -2.3129, 6.5], [10.4439, -1.1564, 8.503], [4.1553, 1.1564, 8.503], [5.5775, 2.3129, 6.5], [9.0217, 4.6257, 6.5], [15.3104, -1.1564, 8.503], [9.0217, 1.1564, 8.503], [10.4439, 2.3129, 6.5], [4.1553, -2.3129, 6.5], [10.4439, 5.7822, 8.503], [13.8881, 1.1564, 8.503], [15.3104, 2.3129, 6.5], [9.0217, -2.3129, 6.5], [5.5775, -1.1564, 8.503], [9.0217, -5.7822, 8.503], [12.9018, -4.6078, 10.4688], [11.4464, -2.3096, 10.5031], [-0.0269, 0.0006, 10.4967], [12.9042, -1.1482, 12.493], [1.7052, 1.1732, 12.3666], [9.6894, -3.4743, 12.4758], [13.0479, -4.572, 14.5949], [11.5398, -2.2048, 14.5255], [-0.1908, -0.176, 14.6128], [8.0203, 2.3014, 10.5163], [6.5824, 4.6253, 10.5019], [4.866, -0.0023, 10.5027], [17.7496, -1.1772, 12.5247], [6.579, 1.1359, 12.5357], [4.8662, 3.4688, 12.4737], [8.0209, 2.2814, 14.5014], [6.5947, 4.6048, 14.5095], [4.8575, 0.0427, 14.5803], [12.8797, 2.3093, 10.5072], [11.4419, 4.6325, 10.4952], [9.736, -0.0089, 10.5036], [3.1659, -1.1921, 12.4882], [11.4417, 1.1412, 12.5357], [9.7728, 3.4611, 12.4724], [12.8408, 2.3807, 14.484], [11.4036, 4.628, 14.5976], [9.7652, -0.0122, 14.5456], [8.0113, -4.6268, 10.5061], [6.5832, -2.3052, 10.5145], [14.6037, 0.0049, 10.4961], [8.0437, -1.1834, 12.5612], [16.2874, 1.1467, 12.5222], [4.8548, -3.4554, 12.4966], [7.8799, -4.6199, 14.4967], [6.5655, -2.3431, 14.5055], [14.5515, 0.0087, 14.5339], [10.4213, -4.682, 14.871], [10.4462, -4.6194, 10.4933], [13.8893, -2.3073, 10.4915], [10.4626, -1.1723, 12.4988], [4.1313, 1.138, 12.5002], [13.9297, -2.3279, 14.4269], [5.5845, 2.3035, 10.5042], [9.0207, 4.6327, 10.5079], [15.318, -1.1425, 12.4905], [9.0228, 1.1163, 12.4942], [5.6411, 2.3611, 14.414], [8.9925, 4.5011, 14.4233], [10.4444, 2.3042, 10.493], [4.1504, -2.3121, 10.498], [10.4533, 5.8243, 12.5135], [13.8702, 1.1552, 12.477], [10.4157, 2.3421, 14.4336], [4.1237, -2.2544, 14.4643], [15.3142, 2.318, 10.5018], [9.0173, -2.3149, 10.4943], [5.5998, -1.1421, 12.5105], [9.0206, -5.7901, 12.5446], [15.2232, 2.348, 14.4381], [9.1266, -2.4505, 14.4925], [12.0426, -6.8139, 14.3758]]}}}, {"form": 2, "energy, eV": {"r²SCAN": 0.04, "PBEsol": 0.02, "RPBE": 0.0}, "in r²SCAN": {"parts": [{"part": "Al adatom", "height over the top": 0.27, "straight beneath": "no atom", "neighbours": {"Al": "2 at 2.61, 2 at 2.71, 2 at 2.76", "Ni": "2 at 2.69, 2 at 3.06"}}], "its vibrations' entropy over form 1's, in k": 0.1, "its share of these defects at 300 °C": 0.2}}, {"form": 3, "energy, eV": {"r²SCAN": 0.67, "PBEsol": 0.65, "RPBE": 0.62}, "in r²SCAN": {"parts": [{"part": "Al adatom", "height over the top": 1.77, "straight beneath": "Al, 3.8 down", "neighbours": {"Ni": "2 at 2.28", "Al": "2 at 2.83"}}]}}], "hops, with energies likewise": [{"hop": 1, "from form": 2, "to form": 2, "moves": ["Al goes 2.17 Å, from Al's site to off the sites", "Al goes 2.17 Å, from off the sites to Al's site"], "saddle, eV": {"r²SCAN": 0.58, "PBEsol": 0.47, "RPBE": 0.43}, "r²SCAN Vineyard prefactor from form 1, THz": 6.1}, {"hop": 2, "from form": 2, "to form": 3, "moves": ["Al goes 4.5 Å"], "saddle, eV": {"r²SCAN": 1.12, "PBEsol": 1.12, "RPBE": 0.97}, "r²SCAN Vineyard prefactor from form 1, THz": 9.5}], "directions": {"along [001]": {"the hops in one period of r²SCAN's route, each in some orientation and sense": [1], "limiting hop": {"r²SCAN": 1, "PBEsol": 1, "RPBE": 1}, "migration barrier, eV": {"r²SCAN": 0.58, "PBEsol": 0.47, "RPBE": 0.43, "spread": "0.15 eV, or 30% of their mean size"}, "form 1 isn't on this route, whose barrier from its own lowest form is, in eV": {"r²SCAN": 0.55, "RPBE": 0.43}, "rates": {"r²SCAN unstable mode, i THz": 3.1, "r²SCAN Vineyard prefactor from form 1, in the fixed cell, THz": 6.1, "prefactor in a method with another limiting hop or lowest form, from r²SCAN's vibrations of those, as used, THz": {"RPBE": 5.7}, "log10 of the passages over one such saddle each way, per second, over the number of defects in the lowest form": {"100 °C": {"r²SCAN": 4.9, "PBEsol": 6.4, "RPBE": 6.9, "spread": 2.0}, "300 °C": {"r²SCAN": 7.7, "PBEsol": 8.7, "RPBE": 9.0, "spread": 1.3}, "400 °C": {"r²SCAN": 8.4, "PBEsol": 9.3, "RPBE": 9.5, "spread": 1.1}}}, "log10 of the defect's own diffusion coefficient at 300 °C, in cm²/s": {"r²SCAN": -7.4, "PBEsol": -6.4, "RPBE": -6.1}, "limiting saddle, in r²SCAN": {"moving atoms": [{"element": "Al", "off the straight line": 0.06, "neighbours": {"Ni": "1 at 2.36, 1 at 2.53, 1 at 3.04", "Al": "1 at 2.57, 2 at 2.67, 1 at 2.95, 1 at 3.08"}}, {"element": "Al", "off the straight line": 0.06, "neighbours": {"Ni": "1 at 2.36, 1 at 2.53, 1 at 3.04", "Al": "1 at 2.57, 2 at 2.67, 1 at 2.95, 1 at 3.08"}}], "structure": {"elements, in order": "Al24Ni16Al37Ni24", "positions": [[12.8878, -4.6257, 6.5], [11.4443, -2.3129, 6.5], [0.0, 0.0, 6.5], [12.8878, -1.1564, 8.503], [1.7115, 1.1564, 8.503], [9.7328, -3.4693, 8.503], [8.0214, 2.3129, 6.5], [6.5779, 4.6257, 6.5], [4.8664, 0.0, 6.5], [17.7542, -1.1564, 8.503], [6.5779, 1.1564, 8.503], [4.8664, 3.4693, 8.503], [12.8878, 2.3129, 6.5], [11.4443, 4.6257, 6.5], [9.7328, 0.0, 6.5], [3.155, -1.1564, 8.503], [11.4443, 1.1564, 8.503], [9.7328, 3.4693, 8.503], [8.0214, -4.6257, 6.5], [6.5779, -2.3129, 6.5], [14.5993, 0.0, 6.5], [8.0214, -1.1564, 8.503], [16.3107, 1.1564, 8.503], [4.8664, -3.4693, 8.503], [10.4439, -4.6257, 6.5], [13.8881, -2.3129, 6.5], [10.4439, -1.1564, 8.503], [4.1553, 1.1564, 8.503], [5.5775, 2.3129, 6.5], [9.0217, 4.6257, 6.5], [15.3104, -1.1564, 8.503], [9.0217, 1.1564, 8.503], [10.4439, 2.3129, 6.5], [4.1553, -2.3129, 6.5], [10.4439, 5.7822, 8.503], [13.8881, 1.1564, 8.503], [15.3104, 2.3129, 6.5], [9.0217, -2.3129, 6.5], [5.5775, -1.1564, 8.503], [9.0217, -5.7822, 8.503], [12.8884, -4.637, 10.5078], [11.4326, -2.3309, 10.4682], [0.0027, -0.0028, 10.4961], [12.8743, -1.2191, 12.4091], [1.7143, 1.161, 12.5426], [9.7328, -3.4693, 12.4745], [12.8837, -4.5505, 14.4767], [11.4447, -2.31, 14.52], [-0.0231, 0.0362, 14.5497], [8.0216, 2.312, 10.512], [6.5809, 4.6399, 10.5246], [4.8664, 0.0, 10.4985], [17.7505, -1.1463, 12.5425], [6.5799, 1.151, 12.5211], [4.8704, 3.4842, 12.4928], [8.0404, 2.2718, 14.5097], [6.6074, 4.4116, 14.49], [4.8663, 0.0, 14.5321], [12.8848, 2.2987, 10.5246], [11.4441, 4.6266, 10.512], [9.7302, 0.0028, 10.4961], [3.1529, -1.1509, 12.521], [11.448, 1.1463, 12.5426], [9.7329, 3.4693, 12.5146], [12.8583, 2.5271, 14.49], [11.4253, 4.6669, 14.5097], [9.7559, -0.0362, 14.5498], [8.0331, -4.6077, 10.4682], [6.5773, -2.3015, 10.5079], [14.5993, 0.0, 10.5026], [8.0185, -1.161, 12.5426], [16.3242, 1.2192, 12.4091], [4.8625, -3.4841, 12.4927], [8.0209, -4.6286, 14.52], [6.582, -2.388, 14.4766], [15.9311, -0.0015, 14.7473], [3.5347, 6.9402, 14.7473], [10.4566, -4.6305, 10.4926], [13.8912, -2.3151, 10.4896], [10.4426, -1.154, 12.4639], [4.1488, 1.1492, 12.4817], [10.4384, -4.579, 14.4282], [13.9142, -2.2519, 14.4559], [5.585, 2.318, 10.5013], [9.0143, 4.6251, 10.5075], [15.3226, -1.096, 12.5487], [9.0273, 1.1318, 12.5004], [5.5439, 2.2966, 14.4212], [9.025, 4.6288, 14.459], [10.4514, 2.3135, 10.5075], [4.1479, -2.318, 10.5013], [10.4383, 5.8068, 12.5004], [13.876, 1.096, 12.5488], [10.4408, 2.3097, 14.4591], [4.1889, -2.2965, 14.4211], [15.3073, 2.3152, 10.4896], [9.0091, -2.3081, 10.4926], [5.584, -1.1491, 12.4817], [9.0231, -5.7846, 12.4638], [15.2843, 2.252, 14.4558], [9.0273, -2.3596, 14.4282]]}}}, "across [001]": {"the hops in one period of r²SCAN's route, each in some orientation and sense": [2, 2], "limiting hop": {"r²SCAN": 2, "PBEsol": 2, "RPBE": 2}, "migration barrier, eV": {"r²SCAN": 1.12, "PBEsol": 1.12, "RPBE": 0.97, "spread": "0.15 eV, or 14% of their mean size"}, "form 1 isn't on this route, whose barrier from its own lowest form is, in eV": {"r²SCAN": 1.08, "PBEsol": 1.09, "RPBE": 0.97}, "rates": {"r²SCAN unstable mode, i THz": 1.2, "r²SCAN Vineyard prefactor from form 1, in the fixed cell, THz": 9.5, "prefactor in a method with another limiting hop or lowest form, from r²SCAN's vibrations of those, as used, THz": {"RPBE": 9.0}, "log10 of the passages over one such saddle each way, per second, over the number of defects in the lowest form": {"100 °C": {"r²SCAN": -2.1, "PBEsol": -2.1, "RPBE": -0.2, "spread": 1.9}, "300 °C": {"r²SCAN": 3.1, "PBEsol": 3.2, "RPBE": 4.4, "spread": 1.3}, "400 °C": {"r²SCAN": 4.6, "PBEsol": 4.6, "RPBE": 5.7, "spread": 1.1}}}, "log10 of the defect's own diffusion coefficient at 300 °C, in cm²/s": {"r²SCAN": -11.9, "PBEsol": -11.9, "RPBE": -10.6}, "limiting saddle, in r²SCAN": {"moving atoms": [{"element": "Al", "off the straight line": 0.85, "neighbours": {"Ni": "1 at 2.21, 1 at 3.50", "Al": "1 at 3.05, 1 at 3.14, 1 at 3.41"}, "Bader charge": 0.77}], "structure": {"elements, in order": "Al24Ni16Al37Ni24", "positions": [[12.8878, -4.6257, 6.5], [11.4443, -2.3129, 6.5], [0.0, 0.0, 6.5], [12.8878, -1.1564, 8.503], [1.7115, 1.1564, 8.503], [9.7328, -3.4693, 8.503], [8.0214, 2.3129, 6.5], [6.5779, 4.6257, 6.5], [4.8664, 0.0, 6.5], [17.7542, -1.1564, 8.503], [6.5779, 1.1564, 8.503], [4.8664, 3.4693, 8.503], [12.8878, 2.3129, 6.5], [11.4443, 4.6257, 6.5], [9.7328, 0.0, 6.5], [3.155, -1.1564, 8.503], [11.4443, 1.1564, 8.503], [9.7328, 3.4693, 8.503], [8.0214, -4.6257, 6.5], [6.5779, -2.3129, 6.5], [14.5993, 0.0, 6.5], [8.0214, -1.1564, 8.503], [16.3107, 1.1564, 8.503], [4.8664, -3.4693, 8.503], [10.4439, -4.6257, 6.5], [13.8881, -2.3129, 6.5], [10.4439, -1.1564, 8.503], [4.1553, 1.1564, 8.503], [5.5775, 2.3129, 6.5], [9.0217, 4.6257, 6.5], [15.3104, -1.1564, 8.503], [9.0217, 1.1564, 8.503], [10.4439, 2.3129, 6.5], [4.1553, -2.3129, 6.5], [10.4439, 5.7822, 8.503], [13.8881, 1.1564, 8.503], [15.3104, 2.3129, 6.5], [9.0217, -2.3129, 6.5], [5.5775, -1.1564, 8.503], [9.0217, -5.7822, 8.503], [12.8839, -4.6314, 10.5019], [11.4438, -2.3157, 10.498], [-0.0023, -0.0001, 10.4967], [12.8771, -1.1317, 12.5046], [1.7064, 1.154, 12.5223], [9.7307, -3.468, 12.4824], [12.8706, -4.6142, 14.4775], [11.4403, -2.3532, 14.4979], [-0.0014, 0.0055, 14.539], [8.0173, 2.3075, 10.5064], [6.5828, 4.6261, 10.505], [4.868, -0.0016, 10.4958], [17.7564, -1.148, 12.5277], [6.5756, 1.1605, 12.5441], [4.8931, 3.4454, 12.4679], [8.0201, 2.3383, 14.5039], [6.6146, 4.5655, 14.4518], [4.8616, 0.0025, 14.5406], [12.8821, 2.3114, 10.5025], [11.4472, 4.6293, 10.5061], [9.7349, 0.0007, 10.4986], [3.157, -1.1564, 12.531], [11.4412, 1.1687, 12.541], [9.7246, 3.4685, 12.4846], [12.8817, 2.3618, 14.4992], [11.4542, 4.5922, 14.4886], [9.7383, -0.0003, 14.5412], [8.0154, -4.6306, 10.5058], [6.5829, -2.3091, 10.5059], [14.6074, -0.0002, 10.4982], [8.0245, -1.1539, 12.5367], [16.308, 1.1604, 12.5421], [4.8673, -3.4654, 12.4809], [8.0171, -4.5842, 14.4976], [6.5897, -2.3452, 14.486], [14.59, 0.0465, 14.536], [4.3675, 4.8152, 16.627], [10.4481, -4.6274, 10.4955], [13.8831, -2.3117, 10.5076], [10.4571, -1.1429, 12.4817], [4.1475, 1.1408, 12.4768], [10.4298, -4.6063, 14.4238], [13.905, -2.3092, 14.4343], [5.5843, 2.3067, 10.4865], [9.0146, 4.6287, 10.4963], [15.3032, -1.154, 12.505], [9.0141, 1.1409, 12.4851], [5.5427, 2.3428, 14.4521], [9.047, 4.6113, 14.4316], [10.4467, 2.3119, 10.4982], [4.1518, -2.3093, 10.4952], [10.4498, 5.796, 12.4842], [13.8799, 1.146, 12.4748], [10.4247, 2.3332, 14.4355], [4.1803, -2.326, 14.428], [15.3137, 2.3087, 10.4972], [9.0171, -2.3098, 10.4982], [5.5853, -1.1369, 12.4811], [9.013, -5.7946, 12.482], [15.2904, 2.3452, 14.4356], [9.0453, -2.3276, 14.434]]}}}}, "for reference, copper's adatom on (111), calculated alike": {"migration barrier, eV": {"r²SCAN": 0.05, "PBEsol": 0.05, "RPBE": 0.05}, "activation energy, with its formation, eV": {"r²SCAN": 0.94, "PBEsol": 0.99, "RPBE": 0.75}}, "doubts": ["Some of these results are doubtful; see the notes after them."], "notes_on_the_results": {"doubts": ["In r²SCAN the Al adatom on (11-20) forms for under 0.15 eV, so in equilibrium this face wouldn't stay as it was cut."]}, "run_times": ["r²SCAN relaxation of the crystal, and its stresses in each functional, in the DFT code (5 atoms): 54 s on 16 vCPUs (AMD EPYC).", "r²SCAN relaxation of the clean face in the DFT code (25 atoms): 19 s on 16 vCPUs (AMD EPYC).", "r²SCAN relaxation (100 atoms): 105 s on 16 vCPUs (Intel Xeon).", "r²SCAN single point, with a search for lower electronic states, in the DFT code (100 atoms): 579 s on 16 vCPUs (AMD EPYC).", "PBEsol single point, with a search for lower electronic states, in the DFT code (100 atoms): 171 s on 16 vCPUs (Intel Xeon).", "RPBE single point, with a search for lower electronic states, in the DFT code (100 atoms): 351 s on 16 vCPUs (Intel Xeon).", "r²SCAN vibrations in the DFT code (100 atoms): 1,931 s on 16 vCPUs (AMD EPYC).", "search for forms and paths on a learned potential (101 atoms): 395 s on 16 vCPUs (AMD EPYC).", "r²SCAN single points on proposed structures in the DFT code, 2 runs (101 atoms): 15 to 16 s each on one H100.", "r²SCAN relaxation, 3 runs (101 atoms): 9 to 19 s each on one H100.", "r²SCAN climbing-image elastic band in the DFT code, 2 runs (101 atoms): 20 to 45 s each on one H100.", "r²SCAN single point, with a search for lower electronic states, in the DFT code, 5 runs (101 atoms): 24 to 52 s each on one H100.", "PBEsol single point, with a search for lower electronic states, in the DFT code, 5 runs (101 atoms): 14 to 27 s each on one H100.", "RPBE single point, with a search for lower electronic states, in the DFT code, 5 runs (101 atoms): 14 to 20 s each on one H100.", "r²SCAN vibrations, for some of the atoms, in the DFT code, 11 runs (101 atoms): 103 to 166 s each on one H100."]}